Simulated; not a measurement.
{"formula": "Y3Ag2Al9", "space_group": "Immm", "property": "Bader charges", "method": {"name": "r²SCAN, with Bader's analysis of the density", "program": "our DFT code", "known_error": "In our tests on over 100 crystals, our DFT code's and VASP's mean charges of an element differed by 0.01 e in the median, and by about 0.3 e at most, in perchlorates, where our DFT code's match a calculation with all the electrons."}, "notes": ["Sites are numbered by element in the order of the structure's list, and are given only where an element's atoms differ by 0.05 e or more.", "A Bader charge is not an oxidation state: in a salt it's usually smaller, and in an alloy it also counts how the atoms share the space.", "Our own script averages the atoms' charges, and gives any maximum of the density on a bond between two like atoms of a non-metal or metalloid to those atoms.", "Electrons between the atoms, as in an electride, count as an atom's unless the density has a maximum there."], "values": {"mean_charges_e": {"Y": 1.53, "Ag": -1.81, "Al": -0.11}, "charges_of_unlike_sites_e": {"Al1": -0.09, "Al2": 0.04, "Al3": -0.25}, "mean_basin_volumes_Å3": {"Y": 16.6, "Ag": 26.1, "Al": 18.7}}, "structure": {"cell": {"a": 4.311, "b": 10.063, "c": 12.439}, "sites": [["Y", "2a", 0, 0, 0], ["Y", "4i", 0, 0, 0.3094], ["Ag", "4h", 0, 0.2099, 0.5], ["Al", "2d", 0.5, 0, 0.5], ["Al", "8l", 0, 0.2788, 0.1335], ["Al", "8l", 0, 0.3717, 0.3386]], "relaxed_in": "r²SCAN", "starting_structure": "a calculated one from the Alexandria database"}, "ground_state": {"method": "r²SCAN", "program": "our DFT code", "energy_above_hull_meV_per_atom": 14, "magnetic_order": "none"}, "run_times": {"this_property": ["Our DFT code, r²SCAN single point with Bader charges (14 atoms, 324 k-points): 16 s on 16 vCPUs (AMD EPYC)."]}}